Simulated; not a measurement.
{"formula": "Yb2NCl3", "space_group": "P-1", "property": "Bader charges", "method": {"name": "r²SCAN, with Bader's analysis of the density", "program": "our DFT code", "known_error": "In our tests on over 100 crystals, our DFT code's and VASP's mean charges of an element differed by 0.01 e in the median, and by about 0.3 e at most, in perchlorates, where our DFT code's match a calculation with all the electrons."}, "notes": ["A Bader charge is not an oxidation state: in a salt it's usually smaller, and in an alloy it also counts how the atoms share the space.", "Our own script averages the atoms' charges, and gives any maximum of the density on a bond between two like atoms of a non-metal or metalloid to those atoms.", "The values leave out spin–orbit coupling.", "The remaining notes are on the crystal's structure and ground state.", "r²SCAN binds trivalent Yb too weakly, by about 0.6 eV for each Yb atom beyond its usual error, and divalent YbCl₂ by 0.4, in our tests against measurement. It also puts Yb's filled 4f levels too high, which narrows the gap of a compound of divalent Yb or closes it.", "Beside the open 4f shell of trivalent Ce, Eu or Yb, the gap in r²SCAN usually opens at the 4f levels, and was 4 to 8 times too narrow in our tests on five oxides.", "With spin–orbit coupling a gap in r²SCAN is usually too narrow, so it needn't be nearer the real one than the gap without.", "r²SCAN can choose the wrong magnetic order, or give one to a crystal that really has none."], "caution": "The crystal's structure or ground state is in some doubt; see the notes after the results.", "structure": {"cell": {"a": 4.061, "b": 8.223, "c": 9.006, "alpha": 107.05, "beta": 97.76, "gamma": 103.01}, "sites": [["Yb", "2i", 0.1776, 0.2893, 0.075], ["Yb", "2i", 0.3012, 0.9689, 0.7179], ["N", "2i", 0.0391, 0.9941, 0.9265], ["Cl", "2i", 0.2199, 0.6259, 0.7152], ["Cl", "2i", 0.3073, 0.1618, 0.4891], ["Cl", "2i", 0.3594, 0.6723, 0.1229]], "relaxed_in": "r²SCAN", "starting_structure": "a calculated one from the Alexandria database"}, "values": {"mean_charges_e": {"Yb": 1.71, "N": -1.07, "Cl": -0.78}, "mean_basin_volumes_Å3": {"Yb": 15.4, "N": 15.2, "Cl": 30.0}}, "ground_state": {"method": "r²SCAN", "program": "our DFT code", "energy_above_hull_meV_per_atom": 115, "magnetic_order": "ferromagnetic", "kind_of_order_is_decided_in_this_method": false}, "notes_on_the_results": {"notes": ["The remaining notes are on the crystal's structure and ground state.", "The magnetic order is undecided, since the lowest states are too close to rank with confidence."]}, "run_times": {"this_property": ["Our DFT code, r²SCAN single point with Bader charges (12 atoms, 160 k-points, spin-polarised): 83 s on 16 vCPUs (Intel Xeon)."]}}